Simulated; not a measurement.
{"formula": "TiAl", "space_group": "P4/mmm", "property": "the elastic constants, and the bulk, shear and Young's moduli", "method": {"name": "small strains, starting from the crystal as relaxed in vdW-DF-cx", "program": "VASP 6.6.1", "run_in": "vdW-DF-cx", "as_run": ["VASP strained the relaxed crystal, in vdW-DF-cx."], "in_general": "The cell is strained slightly along each independent direction, its atoms are relaxed, and the elastic constants are read from the stresses, in the ground state's own method and magnetic order. The moduli are Hill's means for a dense polycrystal at 0 K. They say how a perfect crystal gives at first, and nothing of when it yields or breaks. Our DFT code, VASP or ABINIT gives the forces and stresses, and our own scripts fit the constants to them. Outside our DFT code they also relax the atoms, and they correct VASP's stress for its cutoff."}, "notes": ["VASP strained the relaxed crystal, in vdW-DF-cx."], "values": {"bulk_modulus_in_GPa": 119, "shear_modulus_in_GPa": 72, "Young's_modulus_in_GPa": 179}, "structure": {"cell": {"a": 2.801, "c": 4.054}, "sites": [["Ti", "1a", 0, 0, 0], ["Al", "1d", 0.5, 0.5, 0.5]], "relaxed_in": "vdW-DF-cx", "starting_structure": "a calculated one from the Materials Project"}, "notes_on_the_results": {"notes": ["Elastic constants in GPa (atoms relaxed under strains of about 2%, x along a and y in the plane of a and b): C₁₁ = 210, C₁₂ = 60.7, C₁₃ = 89.7, C₃₃ = 176, C₄₄ = 118, C₆₆ = 40.8.", "A polycrystal, by Hill's mean: bulk modulus 119 GPa, shear modulus 71.6 GPa, Young's modulus 179 GPa, Poisson's ratio 0.25."]}, "run_times": {"this_calculation": ["The learned potential PET-OMat, finite-difference Hessian to precondition DFT's relaxation, 4 runs (2 atoms): 1 s each on 4 vCPUs (AMD EPYC), summing to 4 s.", "VASP, vdW-DF-cx relaxation in a fixed cell for the elastic constants, 4 runs (2 atoms, 16,820 k-points, 1 step): 2.0 to 6.3 min each on 16 vCPUs, summing to 15 min.", "Together these used 4.1 vCPU-hours."]}}